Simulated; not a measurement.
{"formula": "Ba12RhPd5", "space_group": "C2/m", "property": "barrier to an atom's migration", "of": {"atom": "Ba", "mechanism": "vacancy", "path": "the easiest"}, "method": {"name": "r²SCAN+rVV10 in a supercell, on paths from nudged elastic bands in the learned potential PET-MAD", "program": "The DFT code, with UPET 0.3.1 and ASE 3.30 for the paths", "known_error": "For vacancies in eight pure metals in our tests, plain r²SCAN missed measured barriers by 0.12 eV on average."}, "notes": ["The barrier is the least energy, above the lowest form of one isolated vacancy, at which the hops that were found join into an endless path. The energy to make the vacancy, its binding to other defects, and zero-point motion are left out.", "The supercell has 54 atoms and repeats every 13.6 Å, with the crystal's lattice held. The vacancy is neutral, since the crystal is a metal.", "The potential's own figures come from structures that the learned potential PET-MAD relaxed and DFT didn't. The potential was trained on r²SCAN.", "The limiting hop is that of DFT's path, and needn't be the one that sets the potential's own barrier.", "Within one search, any second potential only recalculates the energies, with no atom moved, and its figures aren't given here.", "An element's sites are numbered in the order in which the structure lists them.", "The search follows a limited number of forms and hops, and can miss a lower path.", "Fixed settings of the search for hops, unless a run says otherwise: BFGS relaxes the defect's forms to 0.015 eV/Å or for 150 steps, whichever comes first. Each hop is first relaxed halfway along, in up to 5 of the roomiest ways past the atoms in between. Only hops that may bear on a barrier, and a few more, get a band, by one of those ways. Another way gets one only if its middle lies below that band's top, so a lower way can be missed. A band starts with 5 to 9 images between its ends, and has springs of 1 eV/Å² and the improved tangent. FIRE moves it to 0.3 eV/Å or for 25 steps, and then, with its top image climbing and looser limits for the others, to 0.04 eV/Å or for 80 steps. A band that passes a resting place is split there. A top image that hasn't settled is then moved on its own, by BFGS. A hop is given up if its ends relax to other places, if over 0.12 eV/Å is left on its top image, or if an atom jumps over 2.2 Å between images. In a larger cell BFGS relaxes each form and saddle to 0.01 eV/Å or for 110 steps, with a saddle kept from moving along its unstable mode, or along its band if none is found. It counts as lost there if its fastest atom's distance to one of its 4 nearest neighbours changes by over 0.3 Å. Any band still running 120 minutes into the search is stopped, and so is any relaxation at 180 minutes.", "Fixed settings of the denser bands in PET-MAD: up to 12 hops that still have no saddle, and may decide the easiest path or the barrier that was asked for, get such bands from two starts, and keep the lower. Those have 7 to 35 images between their ends, whatever number the run has set, and springs of 5 eV/Å². FIRE moves them whole for up to 250 steps, and only then do their top images climb, by BFGS. They are given up 220 minutes into the search, and in this potential the search's other two limits on time are 180 minutes longer than usual.", "Fixed settings of DFT's correction of a hop: it takes up to 10 quasi-Newton steps, which start from the potential's force constants and move no atom over 0.2 Å. They end once the next is predicted to change the energy by under 0.02 eV, or 0.06 after the last that is allowed, and that change is added. A saddle whose first forces reach 0.15 eV/Å (rms) is also tested by a step off it, if any step is left."], "caution": "Some of these results are doubtful; see the notes after them.", "values": {"barrier_eV": 0.64, "path_crosses_the_crystal": "along a", "hops_calculated_in_DFT": [{"between": "Ba1 and Ba3", "length_Å": 4.32, "saddle_above_the_lowest_form_eV": 0.63}, {"between": "Ba1 and Ba1", "length_Å": 4.3, "direction": "along [1 0 −1]", "saddle_above_the_lowest_form_eV": 0.63}, {"between": "Ba3 and Ba3", "length_Å": 4.35, "direction": "along [1 0 −1]", "saddle_above_the_lowest_form_eV": 0.64}, {"between": "Ba4 and Ba2", "length_Å": 4.2, "saddle_above_the_lowest_form_eV": 0.65}, {"between": "Ba3 and Ba3", "length_Å": 4.35, "saddle_above_the_lowest_form_eV": 0.69}, {"between": "Ba1 and Ba2", "length_Å": 4.78, "direction": "in the ac plane", "saddle_above_the_lowest_form_eV": 0.85}, {"between": "Ba1 and Ba4", "length_Å": 4.77, "saddle_above_the_lowest_form_eV": 0.98}], "energy_above_the_lowest_form_eV": {"Ba1": 0.0, "the form that turned up along a path": 0.03, "Ba3": 0.04}, "neighbours_of_the_moving_atom": {"at_the_limiting_saddle": "2 Pd at 2.97 to 3.20 Å, 2 more Pd at 3.54 Å and 4 Ba at 3.95 to 4.15 Å", "nearest_other_atom_there": "Ba at 5.07 Å", "nearest_Pd_when_it_is_on_its_lattice_site": "3 at 3.14 Å"}, "by_the_learned_potential_alone": {"barrier_without_size_correction_eV": null, "energies_along_the_limiting_hop_without_size_correction_eV": [0.16, 0.29, 0.33, 0.48, 0.56, 0.49, 0.34, 0.31, 0.18], "limiting_hop_bows_by_Å": 0.3}}, "structure": {"cell": {"a": 7.875, "b": 13.652, "c": 15.061, "beta": 99.91}, "sites": [["Ba", "4i", 0.1288, 0, 0.3853], ["Ba", "4i", 0.2854, 0, 0.8872], ["Ba", "8j", 0.1281, 0.3333, 0.3831], ["Ba", "8j", 0.1982, 0.1612, 0.1128], ["Rh", "2a", 0, 0, 0], ["Pd", "2d", 0, 0.5, 0.5], ["Pd", "4g", 0, 0.3333, 0], ["Pd", "4h", 0, 0.1675, 0.5]], "relaxed_in": "r²SCAN+rVV10", "starting_structure": "a calculated one from the Alexandria database"}, "ground_state": {"method": "r²SCAN+rVV10", "program": "dft", "energy_above_hull_meV_per_atom": 6, "magnetic_order": "none"}, "notes_on_the_results": {"notes": ["As the potential relaxes it in this supercell, without DFT, the vacancy can rest in several forms. The lowest turned up only along one of the paths, and is at Ba1 (3 atoms of Pd have moved up to 1.0 Å). Another, which is 0.16 eV higher, is at Ba3. Another, which is 0.17 eV higher, is at Ba1. Another, which is 0.28 eV higher, is at Ba4. Another, which is 0.28 eV higher, is at Ba2.", "The potential's figures are counted from its own lowest form, which it puts 0.17 eV below the one that is lowest in r²SCAN+rVV10.", "For 1 of the other forms, DFT's energy is that of a structure which the potential relaxed and DFT didn't, since DFT's forces on it were already small. Only hops between Ba's own sites were tried, though in an alloy a path through another element's may be lower.", "The barrier isn't corrected for the strain between the defect and its periodic copies, which is often worth 0.1 eV. The potential's correction, from a cell of 324 atoms (23.6 Å), wasn't applied, since the potential misses r²SCAN+rVV10's energy for a form or saddle here by over 0.2 eV. With the larger cell's energies, the potential's own barrier would go from 0.57 to 0.81 eV. No elastic band was run there, and its forms and saddles were only relaxed again, so one of them may have turned into another.", "On the potential's vacancy and saddle, r²SCAN+rVV10 found forces of 0.05 eV/Å (rms). Relaxing them in r²SCAN+rVV10 moved atoms by up to 0.11 Å. That took 1 step for the vacancy and 1 step for the saddle.", "Of 36 candidate hops, the potential has a finished band for 9. With no correction for the cell's size, it has the limiting hop's top at 0.56 eV. The lowest hops that this calculation left to the potential are one from Ba4 to Ba4, of 4.20 Å in the ac plane, with its top at 0.83 eV; one from Ba4 to Ba2, of 4.40 Å in the ab plane, at 0.90 eV. Those with no finished band include one from Ba4 to Ba4, of 4.40 Å along b, whose roughly relaxed middle lies at 0.91 eV.", "Joining hops into one network in all three directions takes 0.85 eV, by a calculation that rests partly on structures which only the potential relaxed.", "The potential's own barrier has no value, since the top of a hop that may decide the barrier changes from 0.57 to 0.81 eV between supercells of 54 and 324 atoms. Taken as they stand, its energies give 0.57 eV in this supercell."]}, "run_times": {"this_property": ["The learned potential PET-MAD, relaxations and nudged elastic bands for a vacancy's hops, then single points of the smaller cell in PET-OMat (53 atoms, at least 9 paths, minima and saddles relaxed again with 323 atoms): 11 min on 16 vCPUs (AMD EPYC).", "The learned potential PET-MAD, finite-difference Hessian to precondition DFT's steps, 10 runs (53 atoms): 31 to 46 s each on 4 vCPUs (Intel Xeon), summing to 5.9 min.", "r²SCAN+rVV10 single point, 19 runs (53 atoms, 24 k-points): 64 s to 4.2 min each on 16 vCPUs, summing to 44 min.", "Together these used 15 vCPU-hours."]}}